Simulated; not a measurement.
{"formula": "EuRhIn", "space_group": "Pnma", "property": "orbital make-up of the electronic states", "method": {"name": "r²SCAN, with Löwdin's projections of the states", "program": "our DFT code", "known_error": "In our tests on 61 crystals, our DFT code and VASP agreed within 0.05 eV on a centre and 1 point on a share nine times in ten, but another choice of orbitals often changes a share by 10 to 60% of itself, and typically moves a centre by 0.1 eV, or by 0.3 for an early metal's d and 0.7 for a metal's p."}, "notes": ["Our DFT code projects the states on free atoms' orbitals, made orthogonal by Löwdin's method, and our own script averages over energy, so counts and shares are approximate.", "A shell's centre is the mean energy of the middle 80% of its filled states, over all its element's atoms, and its marks are the means around their 10% and 90% points. Its count includes its share of the bonds, so a formally empty shell has one too.", "Energies are from the Fermi level, and states are counted down to −12 eV, or −17 for Eu 5d, In 5s and In 5p. A shell may have gaps between its marks, so its centre is a mean and needn't be a level. Weight in a distant band can pull a mark far out, and the centre too.", "Densities of states are of both spins, and are converged to about 5%, except beside narrow peaks and in dips. Those at the Fermi level are averaged over about 0.1 eV, so beside a steep edge they take in its tail.", "The rest of the states lies in shells that aren't named, such as most elements' outer s, or in no orbital, as between the atoms. Most metals' empty p shells aren't projected on, so their neighbours' counts and shares take in part of that weight.", "The d shell of Eu is wide enough to take in part of the neighbours' states, so its weight in the filled states and at the Fermi level can be too high.", "These states are calculated without spin–orbit coupling, which would split Eu 4f and In 5p.", "The remaining notes are on the crystal's structure and ground state.", "r²SCAN puts Eu's filled 4f levels too high, which narrows the gap of a compound of divalent Eu or closes it, and its volume can be 5% too small.", "r²SCAN can choose the wrong magnetic order in a metal."], "caution": "The crystal's structure or ground state is in some doubt; see the notes after the results.", "structure": {"cell": {"a": 7.371, "b": 4.327, "c": 8.475}, "sites": [["Eu", "4c", 0.0295, 0.25, 0.1769], ["Rh", "4c", 0.2715, 0.25, 0.8722], ["In", "4c", 0.1444, 0.25, 0.5628]], "relaxed_in": "r²SCAN", "starting_structure": "a calculated one from the Materials Project"}, "values": {"filled_shells": {"Eu 5d": {"electrons_per_atom": 1.7, "centre_eV": -2.49, "lower_mark_eV": -6.0, "upper_mark_eV": -0.5}, "Eu 4f": {"electrons_per_atom": 6.8, "centre_eV": -0.35, "lower_mark_eV": -0.6, "upper_mark_eV": -0.2}, "Rh 4d": {"electrons_per_atom": 8.5, "centre_eV": -2.0, "lower_mark_eV": -3.0, "upper_mark_eV": -1.1}, "In 5s": {"electrons_per_atom": 1.1, "centre_eV": -5.92, "lower_mark_eV": -7.5, "upper_mark_eV": -2.4}, "In 5p": {"electrons_per_atom": 1.8, "centre_eV": -2.58, "lower_mark_eV": -5.0, "upper_mark_eV": -0.6}}, "states_at_the_fermi_level_per_eV_per_atom": 0.8, "mean_states_per_eV_per_atom_in_ranges_from_the_fermi_level": {"−1.5 to 0 eV": 2.04, "−0.3 to 0 eV": 2.77, "0 to 0.3 eV": 0.71, "0 to 1.5 eV": 0.6}, "shares_at_the_fermi_level_percent": {"Eu 4f": 37, "Rh 4d": 20, "In 5p": 19, "Eu 5d": 16, "In 5s": 2, "the rest": 6}, "states_at_the_fermi_level_per_eV_per_atom_of_its_element": {"Eu 5d": 0.38, "Eu 4f": 0.89, "Rh 4d": 0.49, "In 5s": 0.056, "In 5p": 0.45}}, "ground_state": {"method": "r²SCAN", "program": "our DFT code", "energy_above_hull_meV_per_atom": 0, "magnetic_order": "ferromagnetic"}, "notes_on_the_results": {"notes": ["Within 1.5 eV of the Fermi level the density of states, per eV and atom and averaged over about 0.1 eV, is highest (8.15) at −0.35 eV. It stays above half of that from −0.47 to −0.23 eV. Within 1.5 eV of the Fermi level it is lowest (0.50) at +0.65 eV.", "The remaining notes are on the crystal's structure and ground state.", "Learned potentials relaxed some other structures of this formula and put them higher, and DFT didn't calculate them, so one may still be lower."]}, "run_times": {"this_property": ["Our DFT code, r²SCAN single point with density of states (12 atoms, 200 k-points, 1,080-point k-mesh for the density of states, spin-polarised): 1.8 min on 16 vCPUs (AMD EPYC)."]}}